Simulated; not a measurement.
{"material": "amorphous B₅₀Y₃₂Al₁₈ oxide", "nominal_atomic_percent": {"Al": 7.2, "B": 20.0, "O": 60.0, "Y": 12.8}, "how_its_cells_were_made": "The learned potential PET-MAD-S 1.6 cooled 6 melts of about 100 atoms (starting temperature 3300 to 4100 K) at 91 to 110 K/ps, with its pressure corrected to DFT's, to 45% of their starting temperature, and then to 300 K in a few ps. VASP, in r²SCAN+rVV10 without spin, then relaxed each glass's atoms and volume at 0 K. Springs kept the hot anions from pairing. So fast a quench leaves more disorder than a real glass has, and the composition may really crystallise or unmix.", "cell": "Number 1 of 6. One cell's values scatter about the glass's.", "atoms_in_the_cell": {"Al": 7, "B": 20, "O": 60, "Y": 13}, "structure": {"method": "A learned potential's quench, last relaxed in r²SCAN+rVV10 by our DFT code.", "cubic_cell_side_angstrom": 10.605, "positions_angstrom": {"Al": [[9.77, 7.32, 0.19], [0.88, 0.98, 4.88], [3.3, 8.61, 2.19], [0.18, 2.33, 1.93], [4.64, 5.91, 1.64], [10.13, 10.13, 9.5], [0.34, 5.37, 2.32]], "B": [[9.09, 5.9, 8.44], [9.9, 2.76, 9.8], [9.03, 3.79, 3.35], [5.6, 4.06, 8.96], [3.36, 9.14, 8.02], [8.73, 10.55, 5.03], [8.45, 9.86, 1.15], [3.57, 5.54, 8.68], [5.21, 1.89, 5.5], [1.97, 0.24, 1.2], [8.46, 8.12, 5.18], [1.58, 7.47, 3.96], [5.4, 3.29, 1.42], [5.29, 7.07, 5.32], [7.77, 9.96, 8.28], [0.12, 3.37, 6.06], [4.45, 0.27, 1.19], [3.98, 5.08, 4.49], [1.38, 1.64, 8.96], [0.97, 5.69, 8.95]], "O": [[7.98, 9.39, 4.78], [7.62, 10.48, 2.05], [0.93, 4.46, 6.02], [0.81, 0.9, 1.06], [9.21, 7.96, 6.28], [3.19, 0.95, 1.28], [4.29, 9.57, 7.12], [0.87, 0.38, 8.85], [4.07, 6.69, 9.08], [0.92, 6.19, 10.18], [9.15, 10.08, 8.01], [10.45, 5.7, 8.12], [6.69, 3.09, 1.0], [8.85, 2.63, 8.93], [6.37, 4.99, 9.55], [4.3, 1.79, 6.52], [4.55, 4.25, 0.93], [2.61, 8.42, 3.78], [9.56, 2.87, 0.52], [0.76, 2.15, 6.21], [5.32, 0.66, 0.22], [1.98, 10.42, 5.56], [0.6, 2.72, 9.36], [6.3, 6.48, 1.65], [3.57, 9.59, 9.31], [6.18, 2.86, 5.45], [4.64, 9.8, 2.09], [1.32, 6.68, 2.89], [1.35, 1.8, 3.42], [5.97, 2.76, 8.79], [2.67, 1.91, 8.62], [7.21, 8.87, 8.82], [8.2, 5.65, 7.47], [3.42, 3.88, 4.85], [8.07, 1.07, 5.26], [2.07, 9.47, 1.23], [8.94, 0.01, 0.1], [5.05, 2.52, 2.48], [8.22, 7.11, 4.3], [1.14, 3.89, 1.81], [9.37, 2.46, 3.07], [2.24, 8.39, 7.78], [8.68, 6.43, 9.65], [3.63, 7.25, 1.17], [0.08, 8.56, 9.95], [8.66, 8.5, 1.2], [5.23, 7.95, 4.24], [7.74, 4.13, 3.16], [4.35, 4.42, 8.35], [6.07, 7.34, 6.36], [4.46, 5.94, 5.42], [10.09, 10.46, 4.98], [9.37, 3.54, 6.03], [9.64, 6.04, 1.39], [5.23, 0.9, 4.53], [9.99, 4.72, 3.67], [0.9, 7.41, 5.14], [3.97, 5.32, 3.15], [7.02, 0.54, 8.18], [2.2, 5.26, 8.4]], "Y": [[3.97, 9.81, 5.03], [7.75, 2.46, 6.98], [7.03, 1.95, 3.42], [2.71, 3.39, 6.9], [7.37, 1.54, 10.3], [2.97, 3.14, 2.77], [6.44, 6.95, 8.38], [9.76, 5.83, 5.64], [6.96, 8.27, 2.84], [7.74, 5.05, 0.88], [2.3, 7.99, 10.08], [0.51, 9.1, 6.6], [4.63, 0.8, 8.54]]}}, "density": {"method": "The volume that VASP's r²SCAN+rVV10 gave after the learned potential's quench.", "known_error": "It was 4% from the measured density (root mean square) in 45 oxide glasses and dense films.", "g_per_cm3": 3.51}, "thermal_conductivity": {"method": "Calculated by the harmonic theory of Allen and Feldman, in r²SCAN+rVV10 without spin, by our plane-wave PAW DFT code. That relaxed the cell's atoms again at its volume, to 0.003 eV/Å, and found its force constants by perturbation theory, at 500 eV and Γ. They were interpolated to 4×4×4 wavevectors, with the long-ranged forces of the Born charges. A mode's diffusivity sums its couplings to the others by the heat flux, and we gave that sum's delta function a Gaussian's standard deviation of 1.4 meV, which is four spacings of the lower half of the modes. The modes have Bose–Einstein statistics, and the structure is frozen at every temperature. Anharmonicity, the long free paths of sound waves, any electrons' heat and a film's interfaces are left out.", "known_error": "It usually reads low, and it failed its check on films. For about 55 bulk oxide glasses at room temperature, it gave a median 0.8 of the measured value, and 0.65 to 1.1 for eight in ten. About a quarter of those were measured as diffusivities, which we multiplied by our own heat capacities. For 19 oxide and nitride films the median was 0.8 too, but that range was 0.5 to 1.6, and it predicted the changes between one laboratory's films no better than assuming none. In–Zn and In–Ga–Zn oxides read 0.45 to 0.75, and no oxide of Hf or Zr could be checked. Other temperatures are nearly unchecked, and the cold values can be much lower still, as Si₃N₄'s was at 100 K.", "at_300_k_w_per_m_k": 0.674, "along_x_y_and_z_at_300_k_w_per_m_k": [0.723, 0.698, 0.601], "by_temperature_w_per_m_k": {"100 K": 0.397, "150 K": 0.516, "200 K": 0.589, "250 K": 0.638, "300 K": 0.674, "400 K": 0.724, "500 K": 0.758, "600 K": 0.782}}, "dielectric_response": {"method": "Perturbation theory in r²SCAN+rVV10 by our DFT code, on a shifted 2×2×2 mesh, with the ions' part from the harmonic modes at Γ. One soft mode can dominate that part in a cell.", "known_error": "These weren't themselves checked against measurements. In 356 oxide cells both constants were a median 2% above those of a method in VASP, whose static constant erred by about 25% against measured oxides. That one was 1.6 to 1.8 times too high for five of nine films with much La or Zr, and only 0.4 to 0.6 of the four highest measured constants, those of Nb₂O₅, SrTa₂O₆, LaLuO₃ and a bismuth borate.", "electronic_dielectric_constant": 2.93, "static_dielectric_constant": 8.94, "mean_born_charges_e": {"Al": 2.8, "B": 2.15, "O": -1.84, "Y": 3.68}}, "run_times": ["r²SCAN+rVV10 relaxation, perturbation theory with a field and Allen–Feldman sums in our DFT code (100 atoms): 408 s on 16 vCPUs (AMD EPYC)."]}